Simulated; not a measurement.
{"formula": "Tl2BaNp3O12", "space_group": "R-3m", "property": "magnetic ground state among collinear orders", "method": {"name": "r²SCAN", "program": "dft", "known_error": "On compounds of Ce, Yb and the actinides in our tests, it told rightly whether a magnet has a net moment or is an antiferromagnet in 29 of 41, and gave moments to 30 of 43 that have no magnetic order."}, "notes": ["The moments are spins alone, and a site's is that within a sphere whose radius is about 0.4 of its atom's shortest bond.", "A label such as O1 counts that element's sites, in the structure's order.", "The values with spin–orbit coupling rest on a further run, with no atom moved and the spins started along c. All the others leave it out.", "The polarisation is averaged over about 0.1 eV.", "A partly filled 5f shell has several states in r²SCAN, and a calculation can end in one that is up to 0.1 eV per atom above the lowest, with another gap and another ranking of the magnetic orders.", "The moments on neptunium are the spins alone, without the orbital moment, which opposes the spin and is usually as large or larger. The real moments on neptunium, and their order, may be quite different, or they may vanish.", "r²SCAN can give a metal moments that are too large, or that the real one lacks, and can choose the wrong order."], "caution": "Some of these results are doubtful; see the notes after them.", "values": {"magnetic_order": "ferromagnetic", "kind_of_order_is_decided_in_this_method": false, "net_moment_μB_per_formula_unit": 1.0, "magnetisation_T": 0.036, "site_moments_μB": {"Np": [0.45, -0.01], "O1": -0.02}, "spin_polarisation_at_fermi_level_percent": 100, "whole_band_gap_of_the_insulating_spin_eV": 0.94, "with_spin_orbit": {"sizes_of_spin_moments_μB": {"Np": {"from": 0.01, "to": 0.39}}, "net_spin_moment_μB_per_formula_unit": 0.91}, "without_it_on_the_same_k_points": {"sizes_of_spin_moments_μB": {"Np": {"from": 0.01, "to": 0.45}}, "net_spin_moment_μB_per_formula_unit": 1.0}, "list_of_orders": [{"order": "parallel spins with other moments on Np", "energy_meV_per_magnetic_atom": -4.9}, {"order": "spins opposed in none of the Np–Np pairs at 4.02 Å and all at 6.15 Å", "energy_meV_per_magnetic_atom": -4.8}, {"order": "spins opposed in all of the Np–Np pairs at 4.02 Å and none at 6.15 Å", "energy_meV_per_magnetic_atom": -2.8}, {"order": "parallel spins", "energy_meV_per_magnetic_atom": 0}]}, "structure": {"cell": {"a": 8.049, "c": 17.084}, "sites": [["Tl", "6c", 0, 0, 0.3853], ["Ba", "3a", 0, 0, 0], ["Np", "9d", 0.5, 0, 0.5], ["O", "18h", 0.122, 0.878, 0.1405], ["O", "18h", 0.1379, 0.8621, 0.7281]], "relaxed_in": "r²SCAN", "starting_structure": "a calculated one from the Alexandria database"}, "ground_state": {"method": "r²SCAN", "program": "dft", "energy_above_hull_meV_per_atom": 85}, "notes_on_the_results": {"notes": ["By their coarse meshes of k-points, the list's energies can be several meV off.", "The magnetic order is undecided, since the lowest states are too close to rank with confidence. One of them has opposed spins and no net moment, and the values are for another. The pairs that O bridges at over 140° are Np–O–Np at 4.02 Å (142°).", "This is the lowest state found from six collinear starts. The list's distances and energies, per magnetic atom, are from rougher runs with fewer k-points, on the structure relaxed from parallel spins. The lowest of them is this state. The list leaves out the state without moments, which lies at +115. The atoms that count as magnetic here are 2/3 of the Np.", "In its magnetic order, a distortion strains the crystal by up to 0.2% and shifts atoms by up to 0.05 Å, which is averaged out in the structure that is given. Before that averaging, 2/3 of Np has 6 O (2 at 1.84, 2 at 2.13 and 2 at 2.16 Å) and 1/3 has 6 O (2 at 1.84 and 4 at 2.11 Å).", "The ground state's Fermi level lies less than 0.1 eV above a gap of about 0.5 eV, with 1 electron between them for every 18 atoms, and less than 0.1 eV below a gap of about 0.4 eV, with 1 hole between them for every 18 atoms. It is a half-metal, with its gap in the minority spin. r²SCAN puts the filled 5f levels of neptunium too high and the empty ones too low, which can close a gap, and then makes its magnetic order and spin polarisation unreliable. Such salts are usually insulators, so the real crystal may well have a gap."]}}